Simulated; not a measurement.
{"formula": "YPtSn", "space_group": "P-62m", "property": "Mössbauer parameters", "of": {"nucleus": "119Sn"}, "method": {"name": "r²SCAN", "program": "dft", "known_error": "In our tests its isomer shifts missed 27 measured ones by 0.12 mm/s on average, and its splittings were typically a quarter off, and too large for tin(II)."}, "notes": ["The parameters are for atoms at rest. The splitting has the sign of eQVzz, for the excited nucleus's tabulated quadrupole moment Q of −132 mb (Stone, IAEA, INDC(NDS)-0833, 2021).", "The isomer shift is against CaSnO₃ or SnO₂, from the density at the nucleus by a straight line that is fitted to measured shifts. How well it ranks similar crystals hasn't been tested.", "Spin–orbit coupling is left out, which can move the gradients at and beside Pt and Sn. In our tests it moved some heavy elements' by next to nothing, and Bi's in Bi₂Se₃ by over half."], "values": {"sites": {"Sn": {"isomer_shift_mm_per_s": 1.63, "quadrupole_splitting_mm_per_s": -0.66, "Vzz_1e21_V_per_m2": 7.54, "asymmetry": 0.57, "Vzz_axis": "at right angles to c"}}}, "structure": {"cell": {"a": 7.482, "c": 4.018}, "sites": [["Y", "3f", 0.4054, 0, 0], ["Pt", "1a", 0, 0, 0], ["Pt", "2d", "1/3", "2/3", 0.5], ["Sn", "3g", 0.7414, 0, 0.5]], "relaxed_in": "r²SCAN", "starting_structure": "a calculated one from the Open Quantum Materials Database"}, "ground_state": {"method": "r²SCAN", "program": "dft", "energy_above_hull_meV_per_atom": 0, "magnetic_order": "none"}, "notes_on_the_results": {"notes": ["By Löwdin's projections, Sn's valence shell holds 1.36 s and 3.00 p electrons, of which the p orbital along the axis of Vzz holds 0.92 electrons, and the two across it 1.04 each on average. These counts move charge from anions to cations, so they compare only between sites with like neighbours, and to about 0.03 electron. So small an imbalance says little about the gradient. In a few test crystals an s electron was worth about +3.6 mm/s of shift, and a p electron −0.4."]}, "run_times": {"this_property": ["r²SCAN single point with electric field gradients (9 atoms, 2,420 k-points): 18 s on 16 vCPUs (AMD EPYC).", "r²SCAN single point with electric field gradients (9 atoms, 1,296 k-points): 25 s on 4 vCPUs (AMD EPYC).", "r²SCAN single point (9 atoms, 588 k-points): 19 s on 4 vCPUs (AMD EPYC).", "Together these used 7.7 vCPU-minutes."]}}